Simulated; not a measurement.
{"formula": "RbLiCl2", "space_group": "Cmcm", "property": "infrared spectrum", "method": {"name": "r²SCAN+rVV10, from the harmonic vibrations at Γ and the Born charges, with the response to a field in r²SCAN", "program": "dft", "known_error": "In our tests of r²SCAN on 200 measured infrared and Raman lines of 41 crystals, half of the frequencies were within 1.6% and nine in ten within 7%, soft ones worst, but no intensity was compared with a measurement."}, "notes": ["By symmetry, the optical modes are 3Ag + 3B1g + 3B3g, seen in Raman spectra alone; 4B1u + 4B2u + 3B3u, seen in infrared spectra alone; and Au, seen in neither.", "Only a few kinds of bond are examined in naming a mode's motion, so it may also stretch others.", "The lines are at their harmonic, transverse frequencies. Stability away from Γ wasn't calculated. Intensities are areas, averaged over directions and for a mole of the formula as it's written. A relative one has the largest as 100, and is null where symmetry forbids the line. Brackets give the direction of the field that is absorbed. Only the main shares of the kinetic energy are given.", "The remaining notes are on the crystal's structure and ground state.", "The gap of a halide in r²SCAN+rVV10 is typically 25 to 35% too narrow, by our tests."], "caution": "Some of these results are doubtful; see the notes after them.", "values": {"infrared_active_lines": 11, "strongest_line_cm-1": 305, "its_intensity_km_per_mol": 200, "total_intensity_km_per_mol": 678, "highest_polar_longitudinal_frequency_cm-1": 426, "lines": [{"frequency_cm-1": 32, "symmetry": "B1u (∥ c)", "relative_intensity": 10, "raman_active": false, "kinetic_energy": "Cl 74%, Rb 25%"}, {"frequency_cm-1": 64, "symmetry": "B3g", "relative_intensity": null, "raman_active": true, "kinetic_energy": "Rb 92%"}, {"frequency_cm-1": 71, "symmetry": "B1g", "relative_intensity": null, "raman_active": true, "kinetic_energy": "Rb 86%"}, {"frequency_cm-1": 80, "symmetry": "Ag", "relative_intensity": null, "raman_active": true, "kinetic_energy": "Rb 88%"}, {"frequency_cm-1": 88, "symmetry": "B3g", "relative_intensity": null, "raman_active": true, "kinetic_energy": "Cl 91%"}, {"frequency_cm-1": 101, "symmetry": "Au", "relative_intensity": null, "raman_active": false, "kinetic_energy": "Cl 100%"}, {"frequency_cm-1": 101, "symmetry": "B3u (∥ a)", "relative_intensity": 4, "raman_active": false, "kinetic_energy": "Cl 60%, Rb 29%"}, {"frequency_cm-1": 103, "symmetry": "B1g", "relative_intensity": null, "raman_active": true, "kinetic_energy": "Cl 73%"}, {"frequency_cm-1": 115, "symmetry": "B2u (∥ b)", "relative_intensity": 19, "raman_active": false, "kinetic_energy": "Cl 51%, Rb 45%"}, {"frequency_cm-1": 121, "symmetry": "B1u (∥ c)", "relative_intensity": 5, "raman_active": false, "kinetic_energy": "Cl 73%, Rb 21%"}, {"frequency_cm-1": 123, "symmetry": "B3u (∥ a)", "relative_intensity": 16, "raman_active": false, "kinetic_energy": "Cl 81%, Rb 19%"}, {"frequency_cm-1": 134, "symmetry": "B1u (∥ c)", "relative_intensity": 11, "raman_active": false, "kinetic_energy": "Cl 91%"}, {"frequency_cm-1": 138, "symmetry": "Ag", "relative_intensity": null, "raman_active": true, "kinetic_energy": "Cl 88%"}, {"frequency_cm-1": 166, "symmetry": "B2u (∥ b)", "relative_intensity": 1, "raman_active": false, "kinetic_energy": "Cl 98%"}, {"frequency_cm-1": 205, "symmetry": "B2u (∥ b)", "relative_intensity": 13, "raman_active": false, "kinetic_energy": "Cl 90%"}, {"frequency_cm-1": 305, "symmetry": "B3u (∥ a)", "relative_intensity": 100, "raman_active": false, "kinetic_energy": "Li 84%, Cl 16%", "motion": "stretches Li–Cl"}, {"frequency_cm-1": 309, "symmetry": "B1g", "relative_intensity": null, "raman_active": true, "kinetic_energy": "Li 85%", "motion": "stretches Li–Cl"}, {"frequency_cm-1": 355, "symmetry": "B1u (∥ c)", "relative_intensity": 81, "raman_active": false, "kinetic_energy": "Li 81%, Cl 19%", "motion": "stretches Li–Cl"}, {"frequency_cm-1": 369, "symmetry": "B3g", "relative_intensity": null, "raman_active": true, "kinetic_energy": "Li 99%", "motion": "stretches Li–Cl"}, {"frequency_cm-1": 382, "symmetry": "B2u (∥ b)", "relative_intensity": 82, "raman_active": false, "kinetic_energy": "Li 82%, Cl 18%", "motion": "stretches Li–Cl"}, {"frequency_cm-1": 392, "symmetry": "Ag", "relative_intensity": null, "raman_active": true, "kinetic_energy": "Li 96%", "motion": "stretches Li–Cl"}]}, "structure": {"cell": {"a": 4.09, "b": 14.351, "c": 7.098}, "sites": [["Rb", "4c", 0, 0.3705, 0.25], ["Li", "4c", 0, 0.1046, 0.25], ["Cl", "4a", 0, 0, 0], ["Cl", "4c", 0, 0.6907, 0.25]], "relaxed_in": "r²SCAN+rVV10", "starting_structure": "a calculated one from the Materials Project"}, "ground_state": {"method": "r²SCAN+rVV10", "program": "dft", "energy_above_hull_meV_per_atom": 0, "magnetic_order": "none"}, "notes_on_the_results": {"notes": ["The second strongest line, at 382 cm⁻¹, is 82% as strong as the strongest, so a small error could make them change places.", "The Born charges, as means over directions and each element's atoms, are 1.19 for Rb, 1.01 for Li and −1.10 for Cl."]}, "run_times": {"this_property": ["r²SCAN+rVV10 finite-difference Γ-point phonons with their ground state (8 atoms, 48 k-points): 17 s on 16 vCPUs (AMD EPYC).", "r²SCAN DFPT permittivity and Born charges with their ground state (8 atoms, 48 k-points, further k-points of its own for the field's response): 15 s on 4 vCPUs (AMD EPYC).", "Together these used 5.5 vCPU-minutes."]}}